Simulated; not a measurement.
{"formula": "C4H10Bi", "space_group": "P2_1/c", "property": "electric field gradients and quadrupole couplings", "method": {"name": "r²SCAN+rVV10", "program": "dft", "known_error": "In our tests on 74 crystals, 83 quadrupole couplings of various elements lay typically 10% from the measured ones, and within 25% four times in five, though small ones can be far off."}, "notes": ["The gradients are for atoms at rest. Vzz is the tensor's principal value of largest size. A coupling is the size of eQVzz/h, for the isotope's tabulated quadrupole moment Q (Stone, IAEA, INDC(NDS)-0833, 2021, and for Bi arXiv:2503.19488). A site's number counts its element's sites in the structure's order. The gradients are calculated with harder PAW data than usual, which can change the gradients at elements other than Bi by about a tenth.", "Spin–orbit coupling is left out, which can move the gradients at and beside Bi. In our tests it moved some heavy elements' by next to nothing, and Bi's in Bi₂Se₃ by over half.", "Our tests had no ²H. Where water or a CH₃, NH₃ or NH₄ group turns, a measured coupling is an average, and can be far smaller.", "The remaining notes are on the crystal's structure and ground state.", "Without spin–orbit coupling, the gap in r²SCAN+rVV10 of a compound of Pb, Bi or Po can be far wider than the real one, as it is in PbTe and Bi₂Te₃.", "With spin–orbit coupling a gap in r²SCAN+rVV10 is usually too narrow, so it needn't be nearer the real one than the gap without."], "values": {"sites": {"C1": {"Vzz_1e21_V_per_m2": 0.56, "asymmetry": 0.2}, "C2": {"Vzz_1e21_V_per_m2": 0.6, "asymmetry": 0.21}, "C3": {"Vzz_1e21_V_per_m2": 0.96, "asymmetry": 0.54}, "C4": {"Vzz_1e21_V_per_m2": 0.89, "asymmetry": 0.51}, "Bi": {"Vzz_1e21_V_per_m2": -45.7, "asymmetry": 0.21, "Vzz_axis": "at 54° to its shortest bond (to C)", "isotope": "209Bi", "quadrupole_coupling_size_MHz": 467, "highest_NQR_line_MHz": 77.5}, "H1": {"Vzz_1e21_V_per_m2": 2.68, "asymmetry": 0.02, "isotope": "2H", "quadrupole_coupling_size_MHz": 0.185, "highest_NQR_line_MHz": 0.14}, "H2": {"Vzz_1e21_V_per_m2": 2.73, "asymmetry": 0.03, "isotope": "2H", "quadrupole_coupling_size_MHz": 0.188, "highest_NQR_line_MHz": 0.143}, "H3": {"Vzz_1e21_V_per_m2": 2.74, "asymmetry": 0.03, "isotope": "2H", "quadrupole_coupling_size_MHz": 0.189, "highest_NQR_line_MHz": 0.143}, "H4": {"Vzz_1e21_V_per_m2": 2.73, "asymmetry": 0.02, "isotope": "2H", "quadrupole_coupling_size_MHz": 0.188, "highest_NQR_line_MHz": 0.142}, "H5": {"Vzz_1e21_V_per_m2": 2.74, "asymmetry": 0.04, "isotope": "2H", "quadrupole_coupling_size_MHz": 0.189, "highest_NQR_line_MHz": 0.144}, "H6": {"Vzz_1e21_V_per_m2": 2.72, "asymmetry": 0.02, "isotope": "2H", "quadrupole_coupling_size_MHz": 0.188, "highest_NQR_line_MHz": 0.142}, "H7": {"Vzz_1e21_V_per_m2": 2.7, "asymmetry": 0.02, "isotope": "2H", "quadrupole_coupling_size_MHz": 0.187, "highest_NQR_line_MHz": 0.141}, "H8": {"Vzz_1e21_V_per_m2": 2.76, "asymmetry": 0.05, "isotope": "2H", "quadrupole_coupling_size_MHz": 0.191, "highest_NQR_line_MHz": 0.146}, "H9": {"Vzz_1e21_V_per_m2": 2.78, "asymmetry": 0.05, "isotope": "2H", "quadrupole_coupling_size_MHz": 0.192, "highest_NQR_line_MHz": 0.147}, "H10": {"Vzz_1e21_V_per_m2": 2.78, "asymmetry": 0.04, "isotope": "2H", "quadrupole_coupling_size_MHz": 0.192, "highest_NQR_line_MHz": 0.146}}}, "structure": {"cell": {"a": 9.316, "b": 7.007, "c": 9.564, "beta": 113.25}, "sites": [["C", "4e", 0.1294, 0.1148, 0.3689], ["C", "4e", 0.1646, 0.6192, 0.4985], ["C", "4e", 0.223, 0.1039, 0.5392], ["C", "4e", 0.3022, 0.672, 0.4592], ["Bi", "4e", 0.4423, 0.5838, 0.1135], ["H", "4e", 0.0193, 0.1924, 0.3415], ["H", "4e", 0.0811, 0.7365, 0.476], ["H", "4e", 0.0984, 0.5265, 0.8175], ["H", "4e", 0.1003, 0.4972, 0.4318], ["H", "4e", 0.1549, 0.0428, 0.5988], ["H", "4e", 0.1938, 0.1881, 0.3109], ["H", "4e", 0.2023, 0.5802, 0.6185], ["H", "4e", 0.264, 0.2439, 0.5886], ["H", "4e", 0.2654, 0.7175, 0.3409], ["H", "4e", 0.3834, 0.5529, 0.4781]], "relaxed_in": "r²SCAN+rVV10", "starting_structure": "a measured one from the Crystallography Open Database"}, "ground_state": {"method": "r²SCAN+rVV10", "program": "dft", "energy_above_hull_meV_per_atom": 133, "magnetic_order": "none"}, "notes_on_the_results": {"notes": ["By Löwdin's projections, Bi's p orbital along the axis of Vzz holds 1.12 electrons, and the two across it 0.85 each on average. These counts move charge from anions to cations, so they compare only between sites with like neighbours, and to about 0.03 electron. In our tests such counts followed large changes of a gradient, but not always those of about 10%.", "The remaining notes are on the crystal's structure and ground state.", "Its volume ends 8% smaller than in the measured structure from which it began. The calculation leaves out thermal and zero-point expansion."]}, "run_times": {"this_property": ["r²SCAN+rVV10 single point with electric field gradients (60 atoms, 72 k-points, 800 eV cutoff): 40 s on 16 vCPUs (AMD EPYC).", "r²SCAN+rVV10 single point (60 atoms, 72 k-points): 24 s on 16 vCPUs (AMD EPYC).", "Together these used 17 vCPU-minutes."]}}